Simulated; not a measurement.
{"conductor": "Ru (hcp)", "boundary": "(10-12)[1-210] symmetric tilt boundary", "disorientation_deg": 85, "guest": "Ti", "series": ["The resistance that guests add to the (10-12)[1-210] symmetric tilt boundary of Ru (hcp)", "The resistance that Ti adds to conductors' grain boundaries"], "method": "Landauer transmission at zero bias between two semi-infinite perfect crystals, from plane-wave PAW DFT in our DFT code, in r²SCAN, PBEsol and LAK (the meta-GGA of Lebeda, Aschebrock and Kümmel), all on one structure. The junction's potential comes from a slab of 62 atoms, with about 15 Å or more of each crystal, k-points that span 38 Å or more, a Gaussian smearing of 0.1 eV and no search for lower electronic states. Each crystal's potential comes from a bulk run of its own. The plane waves fade out smoothly around 450 eV in r²SCAN, 360 eV in PBEsol and 570 eV in LAK. The conductance per area, G, is averaged over the electrons' energies at 300 K, with the atoms at rest, and is summed over 1,235 inequivalent k-points in r²SCAN, which the program refined. With G₁ and G₂ the perfect crystals' ballistic conductances, the specific resistance is 1/G − (1/G₁ + 1/G₂)/2, a formula that takes the arriving electrons' directions to be randomised. 1 fΩ m² is 10⁻¹⁵ Ω m². Those sizes and methods are of the cell with 5.84 guests per nm². The clean boundary has the same cutoffs, in its own repeat.", "structure_found_by": "The clean boundary is flat, ordered and at 0 K. 2,447 trials on interatomic potentials, ranked by the learned potential PET-MAD, proposed its forms. r²SCAN relaxed the best in a periodic bicrystal, whose boundaries are about 13 Å apart, and this is the lowest that ended soundly, or the simplest that ties with it. It was then set between two perfect crystals at r²SCAN's lattice, which were held at the offset of that bicrystal's grains, and r²SCAN relaxed the 19 Å between them again, in a slab with about 7 Å or more of each. At 1.46 guests per nm², a learned potential proposed the guest's sites, r²SCAN relaxed 6 of them, and the lowest sound one was taken. Each denser cell starts from that site in a smaller repeat, with no new search, so it needn't be the lowest form at its coverage, and whether it would form wasn't calculated. Every cell was relaxed as a bicrystal with guests at one of its two boundaries, whose grains could part and slide, and then between perfect crystals as the clean one was. The guests are an ordered array, and not a random one. The dilute guest had no moment over 0.1 μB, so no cell has spin.", "tests": "On 15 ordered grain boundaries in 11 conductors, 25 Å of each crystal in the slab changed the resistance by at most 0.5%. Relaxing a region about 10 Å thicker around each of those boundaries changed its resistance by at most 2%. As a second code, SIESTA with TBtrans repeated 200 of our smaller ordered boundaries in PBEsol, on the same structures and by the same formula. Of those, 95 had a guest, and 183 were drawn at random. It gave no result on 2 more. Our DFT code's whole resistance differed from SIESTA's by a median 1.3%, and by at most 20%. In seven null tests, in which the guest was the host's own atom in a shaken supercell, the resistance came within 1.5% of the clean boundary's, and our margin for a real change is twice that. Without the refined run, what the guests add in the main method moved by a median 0.2% of the clean boundary's resistance, and by at most 3%, in 51 cells of 19 cases. A null test at copper's coherent twin was then 3.6% off, so without that run the margin is 7% at a boundary that reflects under a tenth.", "lab_check": "We found no usable measurement of what a known amount of an impurity adds to a boundary's resistance. On elemental metals' clean boundaries this method missed its lab check, as in earlier studies, since real polycrystals resisted up to several times as much.", "the_dilute_site": {"about": "In r²SCAN, PBEsol and RPBE, on r²SCAN's structures, scaled to each method's lattice, at a fixed length and at 0 K. A negative energy favours the boundary over the guest's lowest site in the bulk. In 20 tests, twice the area moved such an energy by about 0.04 eV on average (3 to 6% of the mean size), and by 0.2 eV at most. The lab check above isn't of these energies.", "sort": "in place of Ru", "distance_from_the_boundary's_plane_A": 0.0, "segregation_energy_eV": {"r²SCAN": -0.38, "PBEsol": -0.41, "RPBE": -0.37}}, "by_coverage": [{"guests_per_nm2": 1.46, "guests'_spacing_along_their_rows_and_between_those_A": [8.3, 8.2], "doubts": ["Some of these results are doubtful; see the notes after them."], "results": {"r²SCAN": {"specific_resistance_fOhm_m2": 0.562, "conductance_per_fOhm_m2": 0.8804, "perfect_crystal's_ballistic_conductance_per_fOhm_m2": 1.74, "percent_of_channels_reflected": 49.5, "program's_estimate_of_the_k_sum's_error_in_the_conductance_percent": 0.9}, "PBEsol": {"specific_resistance_fOhm_m2": 0.562, "conductance_per_fOhm_m2": 0.8777, "perfect_crystal's_ballistic_conductance_per_fOhm_m2": 1.73, "percent_of_channels_reflected": 49.4, "program's_estimate_of_the_k_sum's_error_in_the_conductance_percent": 0.8}, "LAK": {"specific_resistance_fOhm_m2": 0.567, "conductance_per_fOhm_m2": 0.8785, "perfect_crystal's_ballistic_conductance_per_fOhm_m2": 1.75, "percent_of_channels_reflected": 49.8, "program's_estimate_of_the_k_sum's_error_in_the_conductance_percent": 0.9}}, "clean_boundary's_specific_resistance_fOhm_m2": {"r²SCAN": 0.544, "PBEsol": 0.544, "LAK": 0.55}, "added_resistance_fOhm_m2": {"r²SCAN": 0.018, "PBEsol": 0.018, "LAK": 0.017}, "added_as_percent_of_the_clean": {"r²SCAN": 3, "PBEsol": 3, "LAK": 3}, "agreement": "All 3 methods with a value have it raise the resistance, by 3%.", "in_r²SCAN": {"guest's_neighbours_within_1.25_times_its_shortest_bonds_A": {"Ru": [2.57, 2.68, 2.68, 2.75, 2.75, 2.75, 2.75, 2.92, 2.92, 2.92, 2.92, 2.95, 2.95]}, "widening_over_the_clean_boundary_A": 0.02, "grains'_slide_from_the_start_A": 0.0, "largest_change_in_a_distance_under_3.5_A_from_the_start_A": 0.01, "guest's_Bader_charge_e": 1.47}, "notes_on_the_results": {"doubts": ["In r²SCAN and PBEsol and LAK this cell or the clean one lacks the second, refined self-consistent run, so their difference is less sure.", "In the transmission's longer slab r²SCAN leaves a force of 0.13 eV/Å on a relaxed atom."]}}, {"guests_per_nm2": 2.92, "guests'_spacing_along_their_rows_and_between_those_A": [5.4, 6.3], "doubts": ["Some of these results are doubtful; see the notes after them."], "results": {"r²SCAN": {"specific_resistance_fOhm_m2": 0.567, "conductance_per_fOhm_m2": 0.8759, "perfect_crystal's_ballistic_conductance_per_fOhm_m2": 1.74, "percent_of_channels_reflected": 49.6, "program's_estimate_of_the_k_sum's_error_in_the_conductance_percent": 0.8}, "PBEsol": {"specific_resistance_fOhm_m2": 0.569, "conductance_per_fOhm_m2": 0.872, "perfect_crystal's_ballistic_conductance_per_fOhm_m2": 1.73, "percent_of_channels_reflected": 49.6, "program's_estimate_of_the_k_sum's_error_in_the_conductance_percent": 0.8}, "LAK": {"specific_resistance_fOhm_m2": 0.57, "conductance_per_fOhm_m2": 0.875, "perfect_crystal's_ballistic_conductance_per_fOhm_m2": 1.74, "percent_of_channels_reflected": 49.9, "program's_estimate_of_the_k_sum's_error_in_the_conductance_percent": 0.8}}, "clean_boundary's_specific_resistance_fOhm_m2": {"r²SCAN": 0.544, "PBEsol": 0.544, "LAK": 0.55}, "added_resistance_fOhm_m2": {"r²SCAN": 0.022, "PBEsol": 0.025, "LAK": 0.02}, "added_as_percent_of_the_clean": {"r²SCAN": 4, "PBEsol": 5, "LAK": 4}, "agreement": "All 3 methods with a value have it raise the resistance, by 4% to 5%.", "in_r²SCAN": {"guest's_neighbours_within_1.25_times_its_shortest_bonds_A": {"Ru": [2.57, 2.7, 2.71, 2.73, 2.73, 2.73, 2.73, 2.93, 2.93, 2.93, 2.93, 2.95, 2.96]}, "widening_over_the_clean_boundary_A": 0.04, "grains'_slide_from_the_start_A": 0.0, "largest_change_in_a_distance_under_3.5_A_from_the_start_A": 0.06, "guest's_Bader_charge_e": 1.47}, "notes_on_the_results": {"doubts": ["In r²SCAN and PBEsol and LAK this cell or the clean one lacks the second, refined self-consistent run, so their difference is less sure.", "In the transmission's longer slab r²SCAN leaves a force of 0.13 eV/Å on a relaxed atom."]}}, {"guests_per_nm2": 5.84, "guests'_spacing_along_their_rows_and_between_those_A": [2.7, 6.3], "doubts": ["Some of these results are doubtful; see the notes after them."], "results": {"r²SCAN": {"specific_resistance_fOhm_m2": 0.667, "conductance_per_fOhm_m2": 0.8056, "perfect_crystal's_ballistic_conductance_per_fOhm_m2": 1.74, "percent_of_channels_reflected": 53.7, "program's_estimate_of_the_k_sum's_error_in_the_conductance_percent": 0.7}, "PBEsol": {"specific_resistance_fOhm_m2": 0.664, "conductance_per_fOhm_m2": 0.8055, "perfect_crystal's_ballistic_conductance_per_fOhm_m2": 1.73, "percent_of_channels_reflected": 53.5, "program's_estimate_of_the_k_sum's_error_in_the_conductance_percent": 0.7}, "LAK": {"specific_resistance_fOhm_m2": 0.675, "conductance_per_fOhm_m2": 0.8017, "perfect_crystal's_ballistic_conductance_per_fOhm_m2": 1.75, "percent_of_channels_reflected": 54.1, "program's_estimate_of_the_k_sum's_error_in_the_conductance_percent": 0.7}}, "clean_boundary's_specific_resistance_fOhm_m2": {"r²SCAN": 0.544, "PBEsol": 0.544, "LAK": 0.55}, "added_resistance_fOhm_m2": {"r²SCAN": 0.123, "PBEsol": 0.12, "LAK": 0.125}, "added_as_percent_of_the_clean": {"r²SCAN": 23, "PBEsol": 22, "LAK": 23}, "agreement": "All 3 methods with a value have it raise the resistance, by 22% to 23%.", "in_r²SCAN": {"guest's_neighbours_within_1.25_times_its_shortest_bonds_A": {"Ru": [2.57, 2.75, 2.75, 2.75, 2.75, 2.95, 2.95, 2.95, 2.95, 2.97, 2.97], "Ti": [2.7, 2.7]}, "widening_over_the_clean_boundary_A": 0.11, "grains'_slide_from_the_start_A": 0.0, "largest_change_in_a_distance_under_3.5_A_from_the_start_A": 0.04, "guest's_Bader_charge_e": 1.3}, "notes_on_the_results": {"doubts": ["In r²SCAN and PBEsol and LAK this cell or the clean one lacks the second, refined self-consistent run, so their difference is less sure.", "In the transmission's longer slab r²SCAN leaves a force of 0.12 eV/Å on a relaxed atom."]}}], "the_boundary": {"about": "In r²SCAN, for the clean boundary in the periodic bicrystal. A bond joins atoms within 3.24 Å. An atom is disturbed if its neighbours lie, as a root mean square, over a tenth of the shortest bond from their places in either grain.", "lattice_constants_A": [2.704, 2.704, 4.262], "energy_J_m2": 0.97, "excess_volume_A3_per_A2": 0.09, "repeat's_area_A2": 17.1, "the_boundary's_plane_is": "a mirror", "disturbed_atoms_per_nm2": 11.7, "net_bonds_missing_per_nm2": 0.0, "shortest_distances_A": {"bicrystal": {"Ru–Ru": 2.53}, "bulk": {"Ru–Ru": 2.64}}}, "structure_at_5.84_guests_per_nm2": {"guest's_place_among_the_atoms_between_counted_from_0": 11, "repeat_in_the_plane_A": [[2.7041, 0.0, 0.0], [0.0, 6.3328, 0.0]], "lower_crystal": {"fills_the_heights_below_A": 3.201, "vectors_A": [[-2.7041, 0.0, 0.0], [0.0, -6.3328, 0.0], [1.352, 1.732, 1.5762]], "atoms_A": [["Ru", 0.0, 4.461, 6.091], ["Ru", 1.352, 3.604, 8.192]]}, "atoms_between_A": [["Ru", 0.0, 4.743, 3.463], ["Ru", 1.352, 2.739, 4.515], ["Ru", 1.352, 0.154, 5.029], ["Ru", 0.0, 4.464, 6.083], ["Ru", 0.0, 1.868, 6.634], ["Ru", 1.352, 6.201, 7.67], ["Ru", 1.352, 3.605, 8.166], ["Ru", 0.0, 1.593, 9.255], ["Ru", 0.0, 5.36, 9.79], ["Ru", 1.352, 3.37, 10.76], ["Ru", 1.352, 0.692, 11.352], ["Ti", 0.0, 5.077, 12.746], ["Ru", 0.0, 2.505, 12.747], ["Ru", 1.352, 0.691, 14.141], ["Ru", 1.352, 3.371, 14.734], ["Ru", 0.0, 5.361, 15.705], ["Ru", 0.0, 1.594, 16.238], ["Ru", 1.352, 3.605, 17.328], ["Ru", 1.352, 6.201, 17.824], ["Ru", 0.0, 1.869, 18.86], ["Ru", 0.0, 4.465, 19.412], ["Ru", 1.352, 0.155, 20.466], ["Ru", 1.352, 2.74, 20.979], ["Ru", 0.0, 4.744, 22.032]], "upper_crystal": {"fills_the_heights_above_A": 22.293, "vectors_A": [[2.7041, 0.0, 0.0], [0.0, 6.3328, 0.0], [-1.352, -1.732, 1.5762]], "atoms_A": [["Ru", 1.352, 3.605, 17.302], ["Ru", 0.0, 4.462, 19.404]]}}, "run_times": ["r²SCAN relaxation between two leads, in our DFT code, 2 runs (42 atoms): 48 to 92 s each on 16 vCPUs (AMD EPYC).", "r²SCAN relaxation of a bicrystal and its third vector, in our DFT code (128 atoms): 233 s on 32 vCPUs (Intel Xeon).", "r²SCAN relaxation of a bicrystal and its third vector, in our DFT code (128 atoms): 11 s on one H200.", "r²SCAN relaxation between two leads, in our DFT code (168 atoms): 23 s on one H100.", "r²SCAN transmission in our DFT code, 2 runs (124 to 248 atoms): 138 to 354 s each on one H100.", "PBEsol transmission in our DFT code, 2 runs (124 to 248 atoms): 115 to 305 s each on one H100.", "LAK transmission in our DFT code, 2 runs (124 to 248 atoms): 134 to 386 s each on one H100.", "r²SCAN transmission in our DFT code, 2 runs (62 atoms): 333 to 1,526 s each on 16 vCPUs (AMD EPYC).", "PBEsol transmission in our DFT code, 2 runs (62 atoms): 295 to 981 s each on 16 vCPUs (AMD EPYC).", "LAK transmission in our DFT code, 2 runs (62 atoms): 379 to 1,012 s each on 16 vCPUs (AMD EPYC).", "r²SCAN relaxation of a bicrystal and its third vector, in our DFT code, 4 runs (32 to 64 atoms): 30 to 284 s each on 16 vCPUs (AMD EPYC, Intel Xeon).", "r²SCAN relaxation between two leads, in our DFT code (84 atoms): 92 s on 32 vCPUs (AMD EPYC)."]}